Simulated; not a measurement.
{"fragment": "RhF6", "formula": "RhF6", "covered_by": "Rh*, 32 in the cell, or 20.2 a nm²", "face": "MnP-type RhSi(011)", "about": "Part of a network of reactions for the thermal atomic layer deposition of RhSi on itself. The slab was cut from the crystal at rev-vdW-DF2's lattice (a = 5.570, b = 3.107, c = 6.393 Å), and is 7.0 Å thick, with its lowest 50% of atoms held and Si outermost. In rev-vdW-DF2 it had the lowest surface energy of 38 endings of 9 low-index faces that aren't polar, each in its smallest cell, at chemical potentials midway between those of the film's equilibria with its two neighbouring solids. In rev-vdW-DF2's tests of this slab with Cl, CO and an adatom, a finer k-mesh than the energies' moved an energy of adsorption by up to 0.02 eV (1.2%), and more held layers by 0.05 eV (3.8%), where the percentages are of those energies' mean size. The film is taken to be this form of the crystal, though it may grow in another, or be amorphous.", "method": "Plane-wave PAW DFT in our DFT code. rev-vdW-DF2 made the structures and vibrations, from starts that learned potentials proposed, and r²SCAN+rVV10, optB88-vdW and RPBE are single points on those structures. optB88-vdW is close kin to rev-vdW-DF2, so their agreement shows little. RPBE has no dispersion, so it binds large fragments too weakly, to the slab and to each other. A star marks what is adsorbed. Energies are electronic, with no zero-point energy unless they say so. PET-MAD ran with D3 dispersion. The slab is Rh48Si48, with its lowest 48 atoms held, in a cell of 1.58 nm² by 27.5 Å, with a dipole correction. Its k-mesh is 2×2 shifted for structures and 2×2 shifted for energies, which are extrapolated from a Gaussian smearing of 0.2 eV. Each energy had a search for lower electronic states. rev-vdW-DF2's also tested for a magnet, and the other methods have spin only where it found one. In a bond or a structure the slab's atoms are marked (s) and the layer's (l), and z is from the slab's highest atom under the layer alone. Atoms count as bonded within 1.22 times the sum of their covalent radii plus 0.1 Å, and hollows of different stacking aren't told apart. Wavenumbers are with the slab held still, so by the reduced mass the stretch of a bond to one of its atoms is too low, by up to about half where that atom is much the lighter. The layer is held still too, so the stretch of a heavy atom's bond to one of its light atoms can be several times too low. The layer serves as the surface. Its atoms stay near their places in the lowest arrangement found in which all touch the slab, and none of the slab's moves by over about 1.8 Å. Each energy is taken against that layer alone. Whatever the equation names is added to the whole layer. Whether such a layer would form, or last at a process's temperature, isn't tested here.", "the_layer_alone_in_rev-vdW-DF2": {"copies_by_their_bonds": {"Rh to 4 Rh and 2 Si": 8, "Rh to 1 Rh and 2 Si": 8, "Rh to 1 Si": 8, "Rh to 1 Rh and 1 Si": 8}, "contacts_of_bonding_length_between_copies": {"Rh–Rh": 96}, "it_rebuilds_the_face": "It moves atoms of the slab by up to about 0.8 Å."}, "known_errors": ["Against 9 binding energies of H, O and small molecules on Ru, Rh and Ir, derived from measurements, the mean absolute error was 0.33 eV (29% of the mean size) in rev-vdW-DF2, 0.49 (43%) in r²SCAN+rVV10, 0.33 (29%) in optB88-vdW and 0.29 (25%) in RPBE. In rev-vdW-DF2, all of them were too strong. RPBE's error is mostly that of NH₃ and two alkanes, which it binds too weakly or not at all. In rev-vdW-DF2, 7 differences between them of over 0.2 eV (0.61 on average) were 25% off, and 100% had the right sign. So rev-vdW-DF2 missed our pass mark (0.2 eV and 25%, with differences under 50% off and 85% right in sign). Trends between faces are barely tested. No measured case had a halogen, a precursor or a large ligand, or was on Mo or a compound.", "In all 26 whole reactions that were checked against tabulated enthalpies (of metal halides, carbonyls and RuO₄), all four methods put the way from the gaseous precursor to the film too far uphill, by a mean 1.6 to 1.9 eV a molecule (47% to 57% of the mean size). Their spread doesn't show this error, and how it's shared among the steps is unknown.", "That check is of clean faces. Among spectators only two values were checked, water's binding among O on Ru and CO's barrier to burning among O on Rh (with 0.44 of a layer, against the measured 0.5), and the mean absolute error was 0.18 eV (20% of the mean size) in rev-vdW-DF2, 0.33 (37%) in r²SCAN+rVV10, 0.18 (21%) in optB88-vdW and 0.27 (30%) in RPBE. These are too few for a pass.", "A lower arrangement may exist. A fragment that is no step's reactant has seldom had such a start.", "Of 161 random states and tops on covered faces, a search twice as long from another seed found one lower by over 0.1 eV for 29 (18%), by 1.12 eV at most, and only a higher one for 25. It found one for 1 of the 2 that had none.", "In 14 random cases with no spin in the narrower cells, VASP's r²SCAN+rVV10 gave the saddles' heights over their two ends within 0.008 eV of this program's on average (1.0% of their mean size), and 0.04 eV at worst."], "search": "The learned potential PET-MAD relaxed 112 starts, and then 96 changes to the lowest. The starts brought the free molecule down onto the layer, and as that could bond its centre to the surface, 72 more were docked. Another learned potential relaxed the lowest again, with more starts. DFT relaxed 3 of the proposed structures.", "reaction": "RhF6(g) → RhF6*", "its_energy_eV": {"covered": {"rev-vdW-DF2": -5.51, "r²SCAN+rVV10": -6.56, "optB88-vdW": -5.78, "RPBE": -4.4, "range": "2.16 eV, 39% of their mean size (1.05 eV without RPBE)", "signs": "agree"}, "clean": {"rev-vdW-DF2": -6.28, "r²SCAN+rVV10": -6.87, "optB88-vdW": -6.59, "RPBE": -5.44}}, "rise_from_the_clean_face_eV": {"rev-vdW-DF2": 0.77, "r²SCAN+rVV10": 0.31, "optB88-vdW": 0.81, "RPBE": 1.04, "range": "0.73 eV, 100% of their mean size (0.50 eV without RPBE)", "signs": "agree"}, "in_rev-vdW-DF2": {"bonded": "F to 1 Rh (×4)", "bonded_on_the_clean_face": "F to 1 Si (×2); F to 1 Rh", "bonds_to_the_slab_Å": {"F2–Rh(l)": [2.08], "F5–Rh(l)": [2.1], "F6–Rh(l)": [2.09], "F7–Rh(l)": [2.05]}, "own_bonds_Å": {"Rh1–F2": 2.0, "Rh1–F3": 1.89, "Rh1–F4": 1.88, "Rh1–F5": 2.06, "Rh1–F6": 2.06, "Rh1–F7": 2.02}, "bader_charge_e": -1.75, "bader_charges_e": {"Rh1": 1.69, "F2": -0.57, "F3": -0.52, "F4": -0.52, "F5": -0.62, "F6": -0.62, "F7": -0.58}, "work_function_eV": {"the_layer_alone": 5.11, "with_it": 6.47}, "wavenumbers_cm-1": "35 62 71 100 110 121 175 184 208 211 216 264 305 315 334 410 415 422 430 597 601", "structure_Å": "Rh1 0.00 0.00 4.59; F2 1.68 -1.07 4.38; F3 -0.76 -1.22 5.81; F4 0.73 1.14 5.90; F5 0.88 1.40 3.36; F6 -0.85 -1.34 3.27; F7 -1.70 1.08 4.45; Rh(l) 2.29 -1.45 2.42; Rh(l) 1.21 0.84 1.36; Rh(l) -0.21 -1.43 1.28; Rh(l) -2.64 1.71 2.74"}, "doubts": ["Some of these results are doubtful; see the notes after them."], "notes_on_the_results": {"doubts": ["In rev-vdW-DF2 1 of 3 starts of RhF6* didn't stay as they were. The lowest of those became RhF5* + F*, 0.98 eV below the given state, which may be short-lived.", "On PET-MAD 75 of 112 starts of RhF6* on the clean face broke up, so it may split as it lands. Its state is only the lowest that stayed whole."]}, "run_times": ["a search for a fragment's layers with the learned potential PET-MAD (132 atoms): 3,037 s on 16 vCPUs (AMD EPYC).", "anneals by molecular dynamics, and relaxations with a learned potential, and not DFT (128 atoms): 124 s on one shared H100.", "relaxations with a learned potential, and not DFT, 2 runs (128 to 135 atoms): 2 to 33 s each on one shared H100.", "rev-vdW-DF2 relaxation of a slab in our DFT code, 8 runs (128 to 135 atoms): 137 to 1,479 s each on 16 vCPUs (AMD EPYC, Intel Xeon).", "rev-vdW-DF2 single point on a slab in our DFT code, with a search for lower electronic states, 4 runs (128 to 135 atoms): 83 to 1,081 s each on 16 vCPUs (AMD EPYC, Intel Xeon).", "a search for a fragment's poses with the learned potential PET-MAD (135 atoms): 1,708 s on 16 vCPUs (Intel Xeon).", "r²SCAN+rVV10 single point on a slab in our DFT code, with a search for lower electronic states, 2 runs (128 to 135 atoms): 228 to 356 s each on 16 vCPUs (AMD EPYC).", "optB88-vdW single point on a slab in our DFT code, with a search for lower electronic states, 2 runs (128 to 135 atoms): 60 to 113 s each on 16 vCPUs (AMD EPYC, Intel Xeon).", "RPBE single point on a slab in our DFT code, with a search for lower electronic states, 2 runs (128 to 135 atoms): 65 to 74 s each on 16 vCPUs (Intel Xeon).", "rev-vdW-DF2 force constants of an adsorbate by finite differences in our DFT code, 2 runs (135 atoms): 932 to 1,792 s each on 16 vCPUs (AMD EPYC, Intel Xeon)."]}